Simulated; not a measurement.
{"formula": "CsNaPtF6", "space_group": "P312", "property": "refractive index and optical absorption", "method": {"name": "r²SCAN with spin–orbit coupling, by independent particles, with the shift that would give HSE06's gap without the coupling, and without excitons, local fields or phonons", "program": "dft", "known_error": "In our tests it missed 15 measured gaps of compounds of Tl, Pb or Bi by 0.4 eV on average, mostly too low, and eight refractive indices were 4% too high."}, "notes": ["Each transition is smeared by 0.1 eV, which limits how well an onset is placed.", "If this gap lies between the filled and the empty d levels of Pt, excitations within that shell can absorb light far below it.", "The onsets share the error of HSE06's gap. We have no test on such crystals, and in our tests on nine compounds of Pd, Pt or Ir without moments, none an oxide, fluoride or chloride, HSE06 missed the measured gap by 0.3 eV on average, either way.", "The remaining notes are on the crystal's structure and ground state.", "In our tests on compounds of Rh, Ir, Pd, Pt or Au with oxygen or a halogen, the gap in r²SCAN was typically 30 to 50% narrower than HSE06's, which may itself be too wide.", "With spin–orbit coupling a gap in r²SCAN is usually too narrow, so it needn't be nearer the real one than the gap without."], "values": {"refractive_index_at_long_wavelengths": 1.47, "electronic_permittivity": 2.18, "refractive_index_at_589_nm": 1.49, "birefringence_at_long_wavelengths": 0.003, "birefringence_at_589_nm": 0.004, "abbe_number": 54, "onset_of_direct_absorption_at_1_per_μm_eV": 5.49, "onset_above_band_gap_eV": 0.72, "onset_of_direct_absorption_at_10_per_μm_eV": 7.66, "direct_absorption_at_589_nm_per_μm": 0, "efficiency_of_an_ideal_solar_cell_0.5_μm_thick_by_direct_absorption_percent": 0.0}, "structure": {"cell": {"a": 5.713, "c": 6.388}, "sites": [["Cs", "1a", 0, 0, 0], ["Na", "1d", "1/3", "2/3", 0.5], ["Pt", "1f", "2/3", "1/3", 0.5], ["F", "6l", 0.3915, 0.0474, 0.673]], "relaxed_in": "r²SCAN", "starting_structure": "a calculated one from the Alexandria database"}, "ground_state": {"method": "r²SCAN", "program": "dft", "energy_above_hull_meV_per_atom": 28, "magnetic_order": "none"}, "notes_on_the_results": {"notes": ["Every transition is moved up by 1.69 eV, which without the coupling would make the least direct gap 5.11 eV, as in HSE06. The coupling narrows r²SCAN's least direct gap by 0.33 eV, to 3.09 eV, which the shift makes 4.79 eV. It narrows r²SCAN's band gap by 0.31 eV, and the same change turns the 5.08 eV in HSE06 into 4.77 eV.", "Direct absorption that is under 1 per μm, but can still matter in a thick piece, begins at the least direct gap of 4.79 eV.", "The polarisations' onsets lie close together: their spread, from where one reaches 1 per μm to where all do, is 0.05 eV.", "Up to 12 eV, the mean ε₂, smoothed by 0.1 eV, has peaks of 3.5 at 7.9 eV and 6.8 at 8.9 eV.", "Without the coupling, by the same functional and shift, absorption would reach 1 per μm at 5.11 eV, which is 0.03 eV above its band gap of 5.08 eV; the index at 589 nm would be 1.49; the Abbe number would be 52.5; a film's efficiency would be 0.0%."]}, "run_times": {"this_property": ["r²SCAN single point (9 atoms, 4×4×4 k-mesh): 10 s on 4 vCPUs (Intel Xeon).", "HSE06 single point with band energies (9 atoms, 48 k-points, bands at 8 k-points): 41 s on 16 vCPUs (Intel Xeon).", "r²SCAN+SOC single point with band energies (9 atoms, 4×4×4 k-mesh, with a search for the band edges over many further k-points): 14 s on 16 vCPUs (Intel Xeon).", "r²SCAN+SOC single point with independent-particle optics (9 atoms, 180 k-points, 11,520-point k-mesh for the optics, 160 bands): 15 min on 16 vCPUs (Intel Xeon).", "r²SCAN single point with independent-particle optics (9 atoms, 180 k-points, 11,520-point k-mesh for the optics, 80 bands): 84 s on 16 vCPUs (Intel Xeon).", "r²SCAN single point with independent-particle optics (9 atoms, 5×5×5 k-mesh, 80 bands, k·p interpolation between the k-points): 37 s on 4 vCPUs (Intel Xeon).", "Together these used 4.6 vCPU-hours."]}}